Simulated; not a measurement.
{"formula": "In2O3", "space_group": "Ia-3", "property": "point defect", "of": {"defect": "Ge on In's site", "site": ["In", "8a", 0, 0, 0]}, "method": {"name": "HSE06 supercell at one k-point, with the atoms relaxed from where r²SCAN left them after a search in PBEsol, and corrected for its size, with r²SCAN's changes of energy in a larger supercell of 160 atoms", "program": "VASP 6.6.1, with our DFT code for the band gap and the permittivities, and pydefect 0.10.1 for the correction", "known_error": "Twenty donors' levels were 0.13 eV from measured ones on average, but the eight deeper than 0.1 eV were 0.3 off and the worst 1.2; those tests had no larger supercell and no relaxation in the hybrid. This method failed a later check on impurities of many sorts, though it would have passed without the cases in Ge. It missed 11 of 52 measured levels, and we allowed at most a fifth. With each missed one put at a band edge, it was off by 17% of the gap on average, and a guess of mid-gap by 24%. That leaves out 54 more, which it hadn't settled or hadn't been run for. Of the 33 in hosts other than Ge it missed 2, and was off by 9%, against that guess's 24%."}, "notes": ["A DX centre isn't ruled out, since the search has missed that deep state of charge −1 in other such donors. Only the nearest neighbours are listed, so longer bonds may be left out. An element's sites are numbered in the order in which the structure lists them.", "The remaining notes are on the crystal's structure and ground state.", "The gap of an oxide of Zn, Cd, In or tetravalent Sn in r²SCAN is often half the real one."], "caution": "Some of these results are doubtful; see the notes after them.", "values": {"host_band_gap_eV": 2.6, "stable_charges": [1, 0], "further_charges_may_be_stable": true, "transition_levels": [{"charges": "+1/0", "above_valence_band_eV": 2.57, "below_conduction_band_eV": 0.03, "kind": "shallow donor"}]}, "structure": {"cell": {"a": 10.158}, "sites": [["In", "8a", 0, 0, 0], ["In", "24d", 0.2839, 0, 0.25], ["O", "48e", 0.0954, 0.1402, 0.6321]], "relaxed_in": "r²SCAN", "starting_structure": "a measured one from the Crystallography Open Database"}, "ground_state": {"method": "r²SCAN", "program": "our DFT code", "energy_above_hull_meV_per_atom": 0, "magnetic_order": "none"}, "notes_on_the_results": {"notes": ["Charges from +1 to −1 were calculated, in a supercell of 80 atoms whose images lie 10.2 Å apart. There, at one mean-value k-point, away from Γ, VASP relaxed 18 defect structures with PBEsol, and then, with r²SCAN, the best at each charge that the defect held. A relaxation stops, often at its first step in the second functional, once it is predicted to gain under 4 meV more in the first or 8 meV in the second, and that gain is counted. One that runs out of steps may have up to 50 meV left. The size correction (after Kumagai and Oba) uses a static permittivity of 10.5. Each of two sites of In had its own search through the charges. The numbers here are for the site In1, on which the defect costs least in r²SCAN, to within 0.05 eV, at a charge of +1.", "VASP then relaxed the perfect cell and two of the defect's structures in HSE06, on the same lattice. The perfect cell's atoms hardly moved. The valence-band top is the perfect cell's highest level, moved by r²SCAN's step from its k-point to the true top, and the gap of 2.6 eV is HSE06's by our DFT code.", "With r²SCAN, VASP also relaxed the states that are stable or nearly so in a larger supercell, of 160 atoms whose images lie 14.4 Å apart, and corrected them likewise. That changed their energies by −0.04 eV at +1. HSE06 wasn't run in that cell, and its energies at those charges are given the same changes.", "As the Fermi level rises through the gap, the defect's charge goes from +1 to 0. (+1/0) is shallow: no deeper state of its electron was found, and a hydrogen-like model with a calculated band mass of 0.21 free-electron masses binds it by roughly 0.026 eV. No negative state was found to be stable in the gap.", "Counting from the valence-band top, the study from r²SCAN's energies, in the same gap, has (+1/0) shallow, about 0.026 eV from the conduction-band bottom by a hydrogen-like model.", "At a charge of +1, it has 6 O at 1.96 Å, where In had 6 O at 2.18 Å.", "In HSE06 some of the charge is in a band at a charge of 0, so that state is left out.", "The defect's own relaxation in HSE06 gained 0.01 eV at +1.", "The levels on the other site are only for information, and are from r²SCAN's energies in the first supercell, counted from HSE06's valence-band top. On In2 it costs 0.23 eV more in mid-gap, and has (+1/0) shallow, about 0.026 eV from the conduction-band bottom by a hydrogen-like model.", "These further numbers aren't settled. A state at a charge of 0 isn't counted, since some of the charge is in a band. If it is counted, then by HSE06's own states, at +1 and 0, (+1/0) lies 0.55 eV inside the conduction band. The energy of so spread an electron depends on the cell. At its one k-point, the perfect crystal's lowest empty level lies 0.94 eV above the conduction-band bottom, and the electron gains up to 0.12 eV by exchange with itself.", "A shallow level's depth isn't the hybrid's own, since the model takes its mass and permittivity from the study in r²SCAN. HSE06 often makes so wide a gap too narrow, by a few tenths of an eV or, in the widest, by over 2 eV, so levels may lie further from one edge or both than is given, and one just inside the true gap may be missed."]}, "run_times": {"this_property": ["Our DFT code, r²SCAN single point (40 atoms, 3×3×3 k-mesh): 7 s on 4 vCPUs (AMD EPYC).", "Our DFT code, HSE06 single point with band energies (40 atoms, 3×3×3 k-mesh, bands at 4 k-points): 1.7 min on 32 vCPUs (AMD EPYC).", "Our DFT code, r²SCAN single point with band energies (40 atoms, 32 k-points, bands at 4 k-points): 18 s on 4 vCPUs (AMD EPYC).", "Our DFT code, r²SCAN DFPT Γ-point phonons, permittivity and Born charges with their ground state (40 atoms, 3×3×3 k-mesh, 3×3×3 k-mesh for the density and further k-points of its own for the field's response): 2.6 min on 16 vCPUs (AMD EPYC).", "pydefect, finite-size charge corrections, 18 runs: 2 to 3 s each on 4 vCPUs, summing to 37 s.", "Its runs, timed or not, include those on the perfect crystal, and the semilocal search for the defect's structures."]}}